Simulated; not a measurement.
{"material": "amorphous Si₆₀Na₂₆Ti₁₄ oxide", "family": "silicate glasses and oxynitrides", "design": {"base": "Si", "second": "Ti", "second_percent": 14, "third": "Na", "third_percent": 26, "fourth": null, "fourth_percent": 0, "nitrogen": 0}, "nominal_atomic_percent": {"Na": 9.96, "O": 61.69, "Si": 22.99, "Ti": 5.36}, "method": "The learned potential PET-MAD-S 1.6 cooled 6 melts of about 100 atoms (starting temperature 3500 to 4300 K) at 78 to 95 K/ps, with its pressure corrected to DFT's, to 45% of their starting temperature, and then to 300 K in a few ps. r²SCAN+rVV10 then relaxed each glass's atoms and volume at 0 K. Springs kept the hot anions from pairing. So fast a quench leaves more disorder than a real glass has, and the composition may really crystallise or unmix. VASP then calculated the cells in r²SCAN+rVV10 at one k-point, without spin. A cell counts as relaxed if no force is over 0.15 eV/Å. A learned potential proposes how the ions follow a strain or a field, and directions in which it slides are pinned. That can leave one cell's modulus a fifth too high. The moduli are Voigt's averages, an upper bound. Neighbours are counted within 1.32 times the cation's usual distance to its three nearest anions, and their means are over the cations. The mean bond length averages each kind of bond's median. The formation energy is from the elements' crystals and molecules, whose runs had their own cutoff and k-meshes, with no correction. The electrons' responses are plain r²SCAN's. The spectrum is of independent electrons on a finer mesh, with the empty bands raised by HSE06's shift. Tauc's line is fitted where α is 30,000 to 200,000 per cm, and no gap is given where it ends well below the cells' lowest transitions. The index is at 633 nm, from ε∞ in a finite field, with that spectrum's dispersion.", "check_against_measurements": {"summary": "Against measurements on dense films and bulk glasses of oxides and oxynitrides, this method's mean error, and its root-mean-square error in a change, were: density 1% low and 5% (45 cases); Young's modulus 18% low and 21% (29 cases); index 1% high and 3% (34 cases); dielectric constant κ 3% low and 37% (76 cases); Tauc gap 13% low and 23% (31 cases, and 1 with no value). Over amorphous materials of all sorts, they were 1% high and 2% for 50 bond lengths, and 1% high and 13% for 53 coordination numbers. No formation energy or thermal conductivity was compared.", "properties": {"density": {"bar": "met", "least_change_taken_as_resolved": "12%"}, "Young's modulus": {"bar": "missed, with an error in a change of 21% (23% among films), against a bar of 11% and 64% for predicting no change", "least_change_taken_as_resolved": "26%"}, "refractive index": {"bar": "missed, with an error in a change of 4.1% among films, against a bar of 3.5% and 19% for predicting no change", "least_change_taken_as_resolved": "7%"}, "dielectric constant κ": {"bar": "missed, with an error in a change of 37% (45% among films), against a bar of 15% and 90% for predicting no change", "least_change_taken_as_resolved": "57%"}, "Tauc gap": {"bar": "missed, with an error in a change of 23%, against a bar of 9% and 39% for predicting no change", "least_change_taken_as_resolved": "26%"}, "mean bond length": {"bar": "missed, with an error in a change of 2.7% among films, against a bar of 2% and 22% for predicting no change", "least_change_taken_as_resolved": "4%"}, "mean coordination number": {"bar": "missed, with an error in a change of 13% (15% among films), against a bar of 10% and 69% for predicting no change", "least_change_taken_as_resolved": "17%"}}}, "density_g_per_cm3": {"mean": 2.518, "standard_error": 0.039, "cells": 6}, "youngs_modulus_gpa": {"mean": 56.932, "standard_error": 3.298, "cells": 6}, "refractive_index": {"mean": 1.587, "standard_error": 0.017, "cells": 4}, "static_dielectric_constant": {"mean": 6.405, "standard_error": 0.291, "cells": 4}, "tauc_gap_ev": {"mean": 4.391, "standard_error": 0.15, "cells": 4}, "mean_coordination": {"mean": 4.509, "standard_error": 0.067, "cells": 6}, "mean_bond_length_angstrom": {"mean": 1.926, "standard_error": 0.01, "cells": 6}, "formation_energy_ev_per_atom": {"mean": -2.896, "standard_error": 0.003, "cells": 6}, "reuss_lower_bound_on_youngs_modulus_gpa": 46.792, "neighbours": {"Na": {"O": {"number": 5.417, "median_distance_angstrom": 2.448}}, "O": {"Na": {"number": 0.878, "median_distance_angstrom": 2.448}, "Si": {"number": 1.495, "median_distance_angstrom": 1.626}, "Ti": {"number": 0.43, "median_distance_angstrom": 1.905}}, "Si": {"O": {"number": 4.007, "median_distance_angstrom": 1.626}}, "Ti": {"O": {"number": 4.969, "median_distance_angstrom": 1.905}}}, "spectrum": {"note": "Near and below the gap it includes the defect states that so fast a quench leaves.", "photon_energy_ev": [3.4, 3.9, 4.4, 4.9, 5.4, 5.9, 6.4, 6.9, 7.4], "epsilon_2": [0.0, 0.0, 0.011, 0.108, 0.29, 0.768, 1.015, 1.055, 1.037]}, "notes_on_the_results": {"remarks": ["HSE06's highest filled and lowest empty levels at Γ, which may be a defect's, lie 4.75, 4.42, 4.00, 4.16 eV apart in the cells. It puts the six levels on each side of the gap 1.32 eV further apart, on average, than r²SCAN does.", "Tauc's line is fitted to the cells' mean r²SCAN spectrum of independent electrons, raised by that much, where α is 30,000 to 200,000 cm⁻¹. α first reaches 10,000 cm⁻¹ at 4.80 eV and 100,000 cm⁻¹ at 5.80 eV.", "The cells' own indices are 1.544, 1.624, 1.605, 1.575, and those cells' mean density is 2.502 g/cm³."]}, "run_times": ["melt and quench on the learned potential PET-MAD-S 1.6 (with VASP's single points, to correct its pressure), 6 runs (99 to 102 atoms): 5,541 to 7,692 s each on 4 vCPUs (AMD EPYC).", "r²SCAN+rVV10 relaxation in VASP, 6 runs (99 to 102 atoms): 1,081 to 4,453 s each on 16 vCPUs (AMD EPYC, Intel Xeon).", "r²SCAN response to a field in VASP, 4 runs (99 to 102 atoms): 968 to 2,199 s each on 16 vCPUs (AMD EPYC, Intel Xeon).", "r²SCAN response to a field in VASP (again, by damped steps, as the Born charges had missed their sum rule), 3 runs (99 atoms): 1,730 to 3,567 s each on 16 vCPUs (AMD EPYC, Intel Xeon).", "r²SCAN+rVV10 force constants in VASP, 4 runs (99 to 102 atoms): 911 to 1,571 s each on 16 vCPUs (AMD EPYC, Intel Xeon).", "r²SCAN+rVV10 elastic constants in VASP, 6 runs (99 to 102 atoms): 1,613 to 3,053 s each on 16 vCPUs (AMD EPYC, Intel Xeon).", "HSE06 levels in VASP, 4 runs (99 to 102 atoms): 195 to 271 s each on 16 vCPUs (AMD EPYC).", "r²SCAN optical spectrum in VASP, 4 runs (99 to 102 atoms): 402 to 1,149 s each on 16 vCPUs (AMD EPYC, Intel Xeon)."]}